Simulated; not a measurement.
{"formula": "LiLa2VO6", "space_group": "P-1", "property": "relaxed structure and formation energy", "method": {"name": "r²SCAN", "program": "dft", "known_error": "On oxides and halides in our tests, it missed measured formation enthalpies by 0.07 eV per atom and volumes by 1% on average. Its competing phases and elements may have used any of our builds. Put on one zero, their energies agreed within 0.13 meV per atom in nine of ten, but about one magnetic run in fifty ended in another state."}, "notes": ["A learned potential took the relaxation's first steps, and DFT finished it. No distortion of lower symmetry was looked for, except any that an order of spins or orbitals brings, so the crystal may be unstable against one.", "The hull is built from a list of measured and predicted phases of these elements, in the same method. Most of those were relaxed by a learned potential and then loosely by DFT, which in a few left the potential's cell as it was.", "In our tests the cohesive energies of 22 transition metals missed by 0.4 eV per atom on average, and a compound carries its elements' errors in proportion.", "A label such as La1 counts that element's sites, in the structure's order.", "The formation energy is relative to bcc Li, double hcp La, bcc V and O₂ molecules.", "In a chromate or an alkali metal's vanadate, the gap in r²SCAN can be too wide, as four were by 15 to 23% in our tests."], "values": {"formation_energy_eV_per_atom": -3.249, "energy_above_hull_meV_per_atom": 0, "cohesive_energy_eV_per_atom": 6.36, "band_gap_eV": 3.32, "gap_is_direct": false, "least_direct_gap_eV": 3.33, "density_g_per_cm3": 5.13, "volume_Å3_per_atom": 13.97, "magnetic_order": "none", "dimensions_of_bonding": 3, "is_polar": false, "nearest_neighbours_Å": {"V–O": 1.69, "Li–O": 1.95, "La–O": 2.34}, "neighbours": {"Li": "4 O (1 at 1.95, 2 at 1.96 and 1 at 1.97 Å) [LiO₄ tetrahedron, angles 96 to 122°]", "La1 and La2": "8 O at 2.34 to 2.83 Å [distorted LaO₈ cube]", "V": "4 O (1 at 1.69, 2 at 1.71 and 1 at 1.74 Å) [VO₄ tetrahedron, angles 104 to 113°]", "O1 and O6": "4 La at 2.34 to 2.44 Å", "O2": "1 V at 1.74 Å, 2 Li at 1.96 and 1.97 Å and 2 La at 2.73 and 2.74 Å", "O3 and O5": "1 V at 1.71 Å, 1 Li at 1.95 to 1.96 Å and 2 La at 2.77 to 2.83 Å", "O4": "1 V at 1.69 Å and 2 La at 2.64 and 2.65 Å"}, "shortest_distances_of_other_pairs_Å": {"Li–Li": 2.64, "Li–V": 2.95, "Li–La": 3.21, "V–V": 3.39, "La–V": 3.44, "La–La": 3.8}, "lowest_mixture_of_other_formulas": [{"formula": "LaVO4", "space_group": "I4_1/amd", "share_of_atoms": 0.4, "formation_energy_eV_per_atom": -3.287, "structure_is_from": "the Materials Project"}, {"formula": "La2O3", "space_group": "P-3m1", "share_of_atoms": 0.333, "formation_energy_eV_per_atom": -3.683, "structure_is_from": "the Materials Project"}, {"formula": "Li3VO4", "space_group": "Pmn2_1", "share_of_atoms": 0.267, "formation_energy_eV_per_atom": -2.554, "structure_is_from": "the Materials Project"}], "energy_above_that_mixture_meV_per_atom": -26}, "structure": {"cell": {"a": 5.822, "b": 5.81, "c": 8.52, "alpha": 98.07, "beta": 100.77, "gamma": 92.75}, "sites": [["Li", "2i", 0.1648, 0.1644, 0.5003], ["La", "2i", 0.2098, 0.475, 0.8511], ["La", "2i", 0.2951, 0.0393, 0.1498], ["V", "2i", 0.2903, 0.6787, 0.4394], ["O", "2i", 0.0045, 0.7497, 0.9978], ["O", "2i", 0.0746, 0.8569, 0.3668], ["O", "2i", 0.1721, 0.4017, 0.3591], ["O", "2i", 0.3435, 0.7261, 0.6441], ["O", "2i", 0.4737, 0.2405, 0.6387], ["O", "2i", 0.4934, 0.248, 0.9929]], "relaxed_in": "r²SCAN", "before_relaxation": {"source": "a measured one from the Crystallography Open Database", "space_group": "P-1", "cell": {"a": 5.814, "b": 5.817, "c": 8.527, "alpha": 98.18, "beta": 100.66, "gamma": 92.58}, "sites": [["Li", "2i", 0.16, 0.16, 0.499], ["La", "2i", 0.2094, 0.4722, 0.8511], ["La", "2i", 0.294, 0.0367, 0.1495], ["V", "2i", 0.2886, 0.6789, 0.4381], ["O", "2i", 0.0057, 0.7487, 0.9988], ["O", "2i", 0.079, 0.853, 0.3636], ["O", "2i", 0.169, 0.394, 0.3574], ["O", "2i", 0.339, 0.729, 0.6392], ["O", "2i", 0.469, 0.237, 0.6422], ["O", "2i", 0.4968, 0.2473, 0.9961]]}}, "measured": ["Measured at 293 K: a = 5.814 Å, b = 5.817 Å, c = 8.527 Å, α = 98.18°, β = 100.66° and γ = 92.58° (Zadoya et al., Dalton transactions, 2020; COD 7705398). The relaxed volume is 0.1% smaller. In the measured cell, the relaxed fractional coordinates put every atom within 0.06 Å of its measured place."], "notes_on_the_results": {"notes": ["Through its 4 O, Li shares edges with 1 Li and 2 La, and corners with 4 La and 4 V. Through its 8 O, each La shares edges with 1 Li, 8 La and 1 V, and corners with 2 Li and 2 V. Through its 4 O, V shares edges with 2 La, and corners with 4 Li and 4 La.", "The LaVO₄ in the mixture lies 10 meV per atom below a measured form, which is in space group P2_1/c (COD 2300278).", "Another structure of this formula, one from the Materials Project in space group Fm-3m, lies 90 meV per atom above the crystal.", "The relaxed crystal is itself among the listed phases, one from OQMD.", "No moments survive from a start with parallel spins.", "The band gap is indirect, from the zone-boundary point k = (0.5, 0, 0) to the zone-boundary point k = (0, 0.5, 0). The least direct gap lies at the zone-boundary point k = (0.5, 0, −0.5). Here k is in the reciprocal axes of the conventional cell."]}, "run_times": {"relaxation_and_ground_state": ["The learned potential PET-OMat, first guess at the structure, which DFT may not use (20 atoms): 10 s on 4 vCPUs (Intel Xeon).", "r²SCAN single point, 2 runs (20 atoms): 12 s (36 k-points, spin-polarised) and 15 s (160 k-points) on 16 vCPUs (AMD EPYC).", "r²SCAN relaxation (20 atoms, 36 k-points, 6 steps): 11 s on 16 vCPUs (AMD EPYC).", "r²SCAN single point with band energies, 3 runs (20 atoms, 36 k-points): from 7 s (bands at 15 k-points) to 19 s (bands at 145 k-points) on 16 vCPUs (AMD EPYC), summing to 41 s.", "Together these used 22 vCPU-minutes."]}}